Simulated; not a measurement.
{"material": "amorphous SiO₂/largely crystalline HfO₂ with an oxide layer of 75% Tl and 25% Ti", "family": "dipole layers between amorphous silica and largely crystalline hafnia", "design": {"dopant": "Tl", "codopant": "Ti", "share": 25}, "added_cations_1e14_per_cm2": {"Ti": 1.81, "Tl": 5.44}, "method": "Learned potentials made this structure. NEP89 quenched the two films, and PET-MAD relaxed them, and then, with every mass set to 25 u, melted the middle of the stack at 5000 K, held it at 3200 K for 4.5 ps, cooled it to 1400 K in 9 ps and then to 100 K, and relaxed it. r²SCAN at 500 eV (PAW, Γ point, dipole correction) then relaxed it for up to 12 steps, towards 0.12 eV/Å. Atoms tagged 0 stayed where the potentials put them, and those tagged 2 moved as one body. The undoped stacks' and crystalline oxides' values were calculated beforehand in the DFT code, with the same PAW files. A threshold shift is the vacuum step of a blank, which is the same stack with a layer of HfO₂, less this stack's.", "check_against_measurements": "This method missed its check: for six elements, differences between mean shifts were 0.32 V off, where 0.25 was allowed and predicting no change gives 0.44. That supports a large change's direction, and not its size. The other quantities are unchecked. Measured with Ti alone, in other stacks: about +0.25 V for 1 nm of its oxide (Maeng et al., Applied Physics Letters 96, 082905, 2010). No measured shift was compared for Tl.", "limits": "There is no silicon channel, gate metal or fixed charge, and the layer was put at the interface by hand. The potentials have no explicit long-range electrostatics. PET-MAD's energies favour large dipoles more than r²SCAN's do, so it probably exaggerates differences between layers. The slab's free faces can set its gap. The melt's height is fixed by an assumed volume for each oxide, which the added thickness mostly repeats.", "note": "This is one small glass. Its step scatters from glass to glass by 0.6 to 1.2 V, depending on the layer, so only the mean of many is a prediction. A state's shares are as the DFT code divides it among the atoms, and another division would give other shares.", "zero_of_the_shifts": "The blank only adds HfO₂ to HfO₂, which should shift nothing, yet its vacuum step lies 0.26 ± 0.05 V from that of the stack with no layer, for an unknown cause. So the zero of these shifts is unsure by about that much, and those from the blank were mostly more negative than the measured ones.", "threshold_shift_of_all_cells_V": {"mean": -0.962, "standard_error": 0.072, "cells": 125, "mean_from_the_stack_with_no_layer": -0.69}, "r2SCAN": {"vacuum_step_hafnia_less_silica_eV": 0.104, "slab_gap_eV": 3.301, "highest_filled_state_shares": {"Si": 0.0, "O": 0.48, "Hf": 0.03, "Tl": 0.46, "Ti": 0.02}, "lowest_empty_state_shares": {"Si": 0.01, "O": 0.23, "Hf": 0.03, "Tl": 0.03, "Ti": 0.69}, "threshold_shift_V": -1.937, "largest_force_left_eV_per_angstrom": 0.323, "dopants": {"Ti": {"effective_coordination_number": 3.82, "oxygen_bond_angstrom": 1.807, "share_of_its_oxygens_on_Si": 0.5, "share_of_its_oxygens_on_Hf": 0.38}, "Tl": {"effective_coordination_number": 3.7, "oxygen_bond_angstrom": 2.669, "share_of_its_oxygens_on_Si": 0.48, "share_of_its_oxygens_on_Hf": 0.71}}, "Si_O_Si_bridges": 42, "oxygens_on_one_Si": 12, "O_O_bonds": 0}, "structure_from_the_learned_potentials": {"cell_angstrom": [10.5, 10.5, 29.0], "elements": "Si O O O O Si O Si O O O O O O O O Si O O O O Si Si O Si Si Si Si O O O O O O O O O Si O O O Si Si O O O Si O Si Si Si Si O O Si O O O O O O O Si Si O O Si Si O Si O O Hf O O O Hf O O Hf O Hf Hf Hf O O O Hf Hf Hf O O O O O O O O O O O Hf O Hf Hf O O O Hf Hf O Hf O Hf O O O O O Hf Hf O O O O O Hf O O O O Hf Hf O Hf O O O O O O O Hf Hf Tl O O Tl Tl Tl Ti O O O Tl O Tl O Ti", "tags": "111110011001101000000000011101110111111111001001100110110110101100000001212111111121211212121212122122221121111111212222212221112212211122221222111111111111111", "positions_angstrom": [[1.156, 8.344, 12.63], [6.286, 3.284, 10.218], [7.613, 9.789, 12.582], [1.329, 7.244, 11.478], [4.116, 10.29, 10.388], [8.188, 0.898, 6.726], [1.486, 5.811, 5.077], [2.347, 1.751, 10.785], [10.274, 5.255, 12.032], [5.612, 6.841, 7.073], [10.018, 4.666, 8.336], [7.802, 5.403, 11.264], [8.185, 4.374, 13.642], [2.063, 1.444, 7.697], [8.794, 9.117, 10.285], [3.98, 1.221, 5.748], [5.26, 0.381, 6.319], [0.76, 6.857, 7.392], [5.217, 0.581, 7.919], [10.128, 4.132, 5.83], [8.543, 2.496, 7.052], [6.962, 6.324, 7.872], [1.515, 7.2, 5.986], [6.756, 0.891, 5.914], [4.861, 9.972, 9.028], [1.195, 5.649, 11.332], [10.017, 2.022, 10.772], [6.336, 0.124, 13.193], [9.312, 0.175, 5.751], [3.497, 2.687, 10.168], [5.221, 4.996, 11.585], [2.338, 4.838, 12.095], [3.102, 7.544, 6.2], [10.158, 8.952, 12.566], [4.949, 9.718, 12.837], [2.386, 9.356, 12.313], [6.279, 9.425, 9.597], [8.842, 4.521, 12.145], [1.787, 0.418, 9.974], [10.195, 1.568, 9.176], [6.301, 5.661, 9.166], [3.696, 10.178, 11.955], [1.259, 4.335, 5.79], [4.125, 8.691, 8.334], [1.446, 5.5, 9.72], [7.865, 5.227, 7.006], [2.407, 1.551, 6.066], [9.895, 4.192, 15.458], [8.302, 4.434, 15.325], [0.943, 5.465, 8.213], [9.067, 4.085, 7.085], [7.762, 9.158, 9.046], [6.084, 1.495, 12.357], [0.387, 9.993, 7.616], [9.002, 9.753, 11.774], [1.011, 2.568, 11.15], [1.448, 0.438, 5.37], [9.606, 0.732, 11.611], [7.54, 3.245, 16.165], [7.754, 7.709, 8.305], [8.992, 3.152, 11.26], [8.077, 10.421, 8.071], [6.459, 4.855, 10.558], [0.803, 4.602, 16.101], [0.643, 8.482, 5.433], [5.111, 9.277, 5.994], [0.287, 9.986, 5.993], [4.492, 8.036, 6.878], [2.027, 2.975, 5.333], [0.948, 0.635, 8.617], [1.867, 4.512, 7.293], [1.822, 5.015, 14.894], [8.562, 9.718, 22.385], [0.753, 6.038, 16.909], [4.681, 9.711, 23.871], [6.716, 4.735, 18.873], [10.012, 0.928, 19.683], [6.438, 7.304, 18.641], [8.731, 1.212, 18.128], [4.876, 2.911, 11.743], [9.08, 6.21, 20.17], [2.707, 6.238, 18.383], [0.728, 0.957, 23.482], [2.178, 9.67, 18.579], [7.447, 0.969, 22.102], [9.154, 7.858, 18.036], [4.191, 3.458, 13.574], [5.979, 0.964, 23.495], [7.984, 6.225, 18.038], [3.319, 6.202, 22.391], [3.739, 4.308, 18.148], [1.872, 9.704, 23.909], [9.171, 4.422, 18.142], [4.682, 6.206, 23.873], [3.993, 6.171, 20.076], [1.874, 6.202, 23.91], [3.487, 0.918, 18.284], [7.127, 6.218, 23.923], [1.877, 2.703, 23.909], [1.5, 4.83, 19.254], [4.732, 4.462, 21.907], [0.73, 7.955, 23.486], [4.728, 0.959, 21.91], [0.729, 4.454, 23.485], [2.194, 2.659, 18.593], [3.518, 9.726, 20.321], [4.685, 2.714, 23.864], [3.187, 6.747, 16.384], [7.739, 2.937, 18.253], [10.036, 8.12, 19.789], [6.384, 0.295, 14.757], [4.796, 0.882, 19.801], [0.751, 2.579, 20.009], [10.194, 4.372, 19.861], [9.974, 0.969, 21.898], [3.601, 2.713, 20.276], [9.979, 7.963, 21.902], [4.732, 7.954, 21.913], [9.932, 9.718, 23.856], [5.978, 4.464, 23.497], [8.565, 6.218, 22.391], [7.844, 5.826, 16.035], [7.45, 7.966, 22.105], [7.128, 2.715, 23.917], [7.124, 9.716, 23.914], [8.805, 9.725, 20.281], [4.952, 4.274, 19.681], [3.764, 8.217, 18.309], [2.201, 0.954, 22.094], [9.933, 6.212, 23.864], [8.72, 2.783, 20.219], [8.563, 2.719, 22.386], [3.318, 9.705, 22.392], [0.752, 9.799, 19.986], [5.078, 8.153, 19.758], [1.369, 3.346, 16.914], [9.976, 4.466, 21.901], [2.205, 7.953, 22.101], [7.449, 4.471, 22.107], [2.201, 4.454, 22.096], [1.012, 0.924, 18.159], [9.935, 2.714, 23.858], [5.98, 7.962, 23.5], [3.317, 2.706, 22.387], [4.666, 3.486, 8.09], [1.406, 7.747, 14.087], [1.396, 7.596, 19.111], [0.05, 1.042, 15.633], [4.679, 8.956, 15.886], [4.449, 6.308, 13.435], [2.338, 3.754, 13.671], [1.633, 8.998, 16.685], [6.022, 9.899, 19.475], [1.416, 2.394, 13.997], [5.11, 2.195, 15.713], [5.955, 2.38, 19.105], [7.533, 9.693, 17.317], [3.199, 1.254, 12.128], [1.628, 7.392, 15.871]]}, "structure_after_r2SCAN": {"cell_angstrom": [10.5, 10.5, 29.0], "elements": "Si O O O O Si O Si O O O O O O O O Si O O O O Si Si O Si Si Si Si O O O O O O O O O Si O O O Si Si O O O Si O Si Si Si Si O O Si O O O O O O O Si Si O O Si Si O Si O O Hf O O O Hf O O Hf O Hf Hf Hf O O O Hf Hf Hf O O O O O O O O O O O Hf O Hf Hf O O O Hf Hf O Hf O Hf O O O O O Hf Hf O O O O O Hf O O O O Hf Hf O Hf O O O O O O O Hf Hf Tl O O Tl Tl Tl Ti O O O Tl O Tl O Ti", "tags": "111110011001101000000000011101110111111111001001100110110110101100000001212111111121211212121212122122221121111111212222212221112212211122221222111111111111111", "positions_angstrom": [[1.362, 8.277, 12.698], [6.477, 3.279, 10.07], [7.774, 9.616, 12.562], [1.819, 7.061, 11.766], [4.148, 10.229, 10.408], [8.188, 0.898, 6.726], [1.486, 5.811, 5.077], [2.506, 1.664, 10.725], [10.574, 5.221, 11.95], [5.612, 6.841, 7.073], [10.018, 4.666, 8.336], [8.084, 5.337, 11.185], [8.626, 4.563, 13.672], [2.063, 1.444, 7.697], [8.869, 9.103, 10.218], [3.98, 1.221, 5.748], [5.26, 0.381, 6.319], [0.76, 6.857, 7.392], [5.217, 0.581, 7.919], [10.128, 4.132, 5.83], [8.543, 2.496, 7.052], [6.962, 6.324, 7.872], [1.515, 7.2, 5.986], [6.756, 0.891, 5.914], [4.861, 9.972, 9.028], [1.529, 5.55, 11.319], [10.154, 1.924, 10.859], [6.512, 0.046, 13.084], [9.312, 0.175, 5.751], [3.678, 2.551, 10.062], [5.555, 4.869, 11.703], [2.615, 4.53, 11.877], [3.102, 7.544, 6.2], [10.328, 8.696, 12.379], [5.083, 9.678, 12.835], [2.444, 9.422, 12.323], [6.293, 9.426, 9.582], [9.139, 4.537, 12.124], [1.865, 0.361, 9.912], [10.215, 1.535, 9.234], [6.378, 5.697, 9.222], [3.81, 10.151, 11.995], [1.259, 4.335, 5.79], [4.125, 8.691, 8.334], [1.546, 5.602, 9.68], [7.865, 5.227, 7.006], [2.407, 1.551, 6.066], [10.659, 4.565, 15.25], [9.056, 4.742, 15.289], [0.943, 5.465, 8.213], [9.067, 4.085, 7.085], [7.775, 9.154, 9.04], [6.322, 1.349, 12.13], [0.387, 9.993, 7.616], [9.162, 9.611, 11.737], [1.166, 2.447, 11.143], [1.448, 0.438, 5.37], [9.769, 0.604, 11.673], [8.389, 3.564, 16.199], [7.754, 7.709, 8.305], [9.188, 3.075, 11.409], [8.077, 10.421, 8.071], [6.685, 4.819, 10.558], [1.553, 4.995, 15.949], [0.643, 8.482, 5.433], [5.111, 9.277, 5.994], [0.287, 9.986, 5.993], [4.492, 8.036, 6.878], [2.027, 2.975, 5.333], [0.948, 0.635, 8.617], [1.867, 4.512, 7.293], [2.606, 5.173, 14.702], [9.673, 10.194, 22.264], [1.363, 6.442, 16.689], [5.792, 10.187, 23.75], [7.774, 5.213, 18.861], [11.113, 1.398, 19.584], [7.443, 7.753, 18.48], [9.783, 1.666, 18.077], [5.107, 2.814, 11.619], [10.155, 6.69, 20.037], [3.771, 6.697, 18.256], [1.838, 1.433, 23.361], [3.234, 10.166, 18.388], [8.558, 1.445, 21.981], [10.136, 8.351, 17.916], [4.572, 3.245, 13.522], [7.09, 1.44, 23.375], [9.016, 6.667, 17.942], [4.43, 6.678, 22.27], [4.803, 4.804, 18.002], [2.983, 10.18, 23.789], [10.169, 4.856, 18.04], [5.792, 6.682, 23.752], [5.037, 6.665, 19.957], [2.985, 6.678, 23.789], [4.546, 1.407, 18.132], [8.238, 6.694, 23.803], [2.988, 3.179, 23.788], [2.54, 5.355, 19.124], [5.842, 4.938, 21.787], [1.841, 8.431, 23.366], [5.839, 1.435, 21.789], [1.84, 4.931, 23.365], [3.217, 3.158, 18.437], [4.579, 10.179, 20.172], [5.796, 3.19, 23.744], [3.829, 7.173, 16.233], [8.762, 3.369, 18.226], [11.086, 8.599, 19.65], [6.616, 0.332, 14.639], [5.825, 1.351, 19.686], [1.829, 3.078, 19.889], [11.244, 4.845, 19.732], [11.085, 1.445, 21.777], [4.641, 3.192, 20.146], [11.09, 8.439, 21.782], [5.843, 8.43, 21.792], [11.043, 10.194, 23.735], [7.089, 4.94, 23.377], [9.676, 6.694, 22.27], [8.646, 6.162, 15.986], [8.561, 8.442, 21.984], [8.238, 3.192, 23.797], [8.235, 10.192, 23.794], [9.896, 10.198, 20.16], [5.993, 4.746, 19.578], [4.837, 8.683, 18.099], [3.312, 1.43, 21.973], [11.044, 6.689, 23.743], [9.81, 3.249, 20.132], [9.674, 3.195, 22.266], [4.428, 10.181, 22.272], [1.848, 10.243, 19.836], [6.108, 8.637, 19.616], [2.202, 3.855, 16.879], [11.087, 4.942, 21.781], [3.316, 8.429, 21.98], [8.56, 4.947, 21.986], [3.312, 4.93, 21.975], [2.068, 1.417, 18.048], [11.046, 3.19, 23.737], [7.091, 8.438, 23.379], [4.428, 3.182, 22.267], [4.782, 3.517, 8.064], [1.516, 8.006, 14.264], [2.392, 8.072, 18.785], [0.716, 1.052, 15.661], [6.25, 8.4, 15.799], [5.43, 5.623, 14.188], [2.77, 3.731, 13.595], [2.492, 9.615, 16.558], [7.069, 10.376, 19.36], [1.759, 2.479, 14.061], [5.872, 2.327, 15.689], [6.983, 2.86, 19.051], [8.527, 10.203, 17.252], [3.364, 1.25, 12.099], [2.229, 7.929, 15.947]]}, "run_times": ["melt and quench of 2 cells with the learned potential PET-MAD, 64 runs (159 atoms): 1,997 to 5,311 s each on 4 vCPUs (AMD EPYC, Intel Xeon).", "r²SCAN relaxation, 125 runs (159 atoms): 112 to 1,273 s each on 16 vCPUs (AMD EPYC, Intel Xeon).", "HSE06 single point, 4 runs (159 atoms): 459 to 720 s each on 16 vCPUs (AMD EPYC)."]}